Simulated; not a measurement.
{"formula": "RbK2In3Br6", "space_group": "C2/m", "property": "refractive index and optical absorption", "method": {"name": "r²SCAN+rVV10 by independent particles, moved to HSE06's gap, without excitons, local fields, phonons or spin–orbit coupling", "program": "dft", "known_error": "In our tests on 54 crystals with direct gaps over 1.2 eV, it missed the refractive index measured below the gap by 3% on average, while Abbe numbers were about a quarter too high, and absorption near the edge was often only half the measured."}, "notes": ["The onsets share the error of HSE06's gap. In our tests on 31 oxides and halides of Zn, Cd, Ga, In, Ge, Sn or Sb, HSE06's gap was nearly always narrower than the measured one, by 0.55 eV on average.", "Coordinates of k are in the reciprocal axes of the conventional cell.", "The remaining notes are on the crystal's structure and ground state.", "The gap of a halide in r²SCAN+rVV10 is typically 25 to 35% too narrow, by our tests."], "structure": {"cell": {"a": 20.391, "b": 4.663, "c": 9.387, "beta": 103.05}, "sites": [["Rb", "2a", 0, 0, 0], ["K", "4i", 0.3317, 0, 0.6602], ["In", "2c", 0, 0, 0.5], ["In", "4i", 0.3331, 0, 0.1664], ["Br", "4i", 0.1686, 0, 0.5864], ["Br", "4i", 0.1733, 0, 0.0967], ["Br", "4i", 0.4941, 0, 0.7408]], "relaxed_in": "r²SCAN+rVV10", "starting_structure": "a calculated one from the Alexandria database"}, "values": {"refractive_index_at_long_wavelengths": 1.94, "electronic_permittivity": 3.76, "refractive_index_at_589_nm": 2.02, "birefringence_at_long_wavelengths": 0.005, "birefringence_at_589_nm": 0.008, "abbe_number": 15, "onset_of_direct_absorption_at_1_per_μm_eV": 3.58, "onset_above_band_gap_eV": 0.22, "onset_of_direct_absorption_at_10_per_μm_eV": 4.11, "direct_absorption_at_589_nm_per_μm": 0, "efficiency_of_an_ideal_solar_cell_0.5_μm_thick_by_direct_absorption_percent": 1.1}, "ground_state": {"method": "r²SCAN+rVV10", "program": "dft", "energy_above_hull_meV_per_atom": 53, "magnetic_order": "none"}, "notes_on_the_results": {"notes": ["Every transition is moved up by 0.51 eV, which makes the least direct gap 3.39 eV, as in HSE06. The band gap in HSE06 is 3.36 eV, and without phonons nothing is absorbed between the two.", "The transition across r²SCAN+rVV10's least direct gap, at the zone-boundary point k = (1, 0, −0.5), is weak: its Kane energy 2|p|²/m is 0.71 eV, as a mean over polarisations. The first transition at that point whose mean Kane energy is 1 eV or more lies 0.78 eV higher.", "Some polarisation reaches 1 per μm at 3.43 eV, and at 3.93 eV all of them do, a spread of 0.50 eV. The first polarisation lies at 35° from c and the last along b, 90° apart.", "Up to 10 eV, the mean ε₂, smoothed by 0.1 eV, has peaks of 3.3 at 4.4 eV, 8.8 at 5.7 eV, 6.1 at 7.3 eV and 2.6 at 8.1 eV."]}, "run_times": {"this_property": ["HSE06 single point with band energies (12 atoms, 25 k-points, bands at 8 k-points): 25 s on 16 vCPUs (Intel Xeon).", "r²SCAN+rVV10 single point with independent-particle optics (12 atoms, 36 k-points, 128 bands, k·p interpolation between the k-points): 79 s on 4 vCPUs (Intel Xeon).", "r²SCAN+rVV10 single point with independent-particle optics (12 atoms, 36 k-points, 1 k-point for the optics, 30 empty bands): 48 s on 4 vCPUs (Intel Xeon).", "Together these used 15 vCPU-minutes."]}}